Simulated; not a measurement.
{"formula": "Tl", "space_group": "P6_3/mmc", "property": "the elastic constants, and the bulk, shear and Young's moduli, in a hybrid", "method": {"name": "small strains in a hybrid, starting from the crystal as relaxed in B3LYP", "program": "dft", "run_in": "B3LYP", "as_run": ["The DFT code strained the relaxed crystal in B3LYP. Its stresses are corrected for a coarse k-mesh by runs of r²SCAN. r²SCAN has next to no gap there, so that correction is rough. With unscreened exchange a metal's shear constants may be further off."], "in_general": "The crystal is strained slightly along each independent direction, in the hybrid that relaxed it and its own magnetic order. Each cell's atoms are relaxed on a coarse k-mesh, and r²SCAN's change of stress on a fine one corrects for that, except in a magnetic or correlated insulator, or where a strain nearly closes r²SCAN's gap. The moduli are Hill's means at 0 K. The DFT code relaxes the crystal and each strained cell's atoms, and gives the stresses. Our own scripts combine them and fit the constants.", "caveats": ["Those differ slightly, which adds to the error of any difference between the runs, and can by itself fail a check."]}, "caution": "Some of these results are doubtful; see the notes after them.", "values": {"bulk_modulus_in_GPa": 23, "shear_modulus_in_GPa": 5, "Young's_modulus_in_GPa": 15}, "structure": {"cell": {"a": 3.692, "c": 5.648}, "sites": [["Tl", "2c", "1/3", "2/3", 0.25]], "relaxed_in": "B3LYP", "starting_structure": "a measured one from the Crystallography Open Database"}, "notes_on_the_results": {"notes": ["The DFT code strained the relaxed crystal in B3LYP. Its stresses are corrected for a coarse k-mesh by runs of r²SCAN. r²SCAN has next to no gap there, so that correction is rough. With unscreened exchange a metal's shear constants may be further off.", "Elastic constants in GPa (atoms relaxed under strains of about 2%, x along a and y in the plane of a and b): C₁₁ = 27.7, C₁₂ = 20.3, C₁₃ = 17.5, C₃₃ = 44.6, C₄₄ = 5.5.", "A polycrystal, by Hill's mean: bulk modulus 23.1 GPa, shear modulus 5.5 GPa, Young's modulus 15.2 GPa, Poisson's ratio 0.39.", "With 1,152 k-points on the coarse mesh in place of 847, the bulk and shear moduli are 23.1 and 4.9 GPa, and single strains' stiffnesses move by up to 45%.", "Held at the hybrid's lattice and not its own, and with its atoms relaxed, r²SCAN gives a bulk modulus of 18.1 GPa and a shear modulus of 3.8 GPa."], "on_the_method": {"caveats": ["With 1,152 k-points on the coarse mesh in place of 847, the bulk and shear moduli are 23.1 and 4.9 GPa, and single strains' stiffnesses move by up to 45%."]}}, "run_times": {"this_calculation": ["r²SCAN relaxation in a fixed cell for the elastic constants, 5 runs (2 atoms, 7,260 k-points): from 3 s (1 step) to 58 s (4 steps) on 16 vCPUs (AMD EPYC), summing to 1.8 min.", "B3LYP relaxation in a fixed cell for the elastic constants, 4 runs (2 atoms, 847 k-points): from 27 s (1 step) to 4.1 min (5 steps) on 16 vCPUs (AMD EPYC), summing to 5.8 min.", "r²SCAN single point for the elastic constants, 8 runs (2 atoms): from 6 s (847 k-points) to 12 s (1,152 k-points) on 4 vCPUs, summing to 67 s.", "r²SCAN single point for the elastic constants, 2 runs (2 atoms, 7,260 k-points): 9 to 12 s each on 4 vCPUs.", "r²SCAN single point for the elastic constants, 2 runs (2 atoms, 7,260 k-points): 7 to 14 s each on 16 vCPUs.", "B3LYP single point for the elastic constants, 4 runs (2 atoms, 1,152 k-points): 24 s to 4.4 min each on 16 vCPUs (AMD EPYC), summing to 9.6 min.", "Together these used 4.8 vCPU-hours."]}}